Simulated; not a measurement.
{"series": "on hydroxylated α-Al₂O₃(0001), with 15.3 bridging OH per nm²: SiL₄ binds at O–H and loses L as HL", "what_changes": "the ligand L", "about": "These values are gathered from the members' own records, and the series may have further members that aren't given here. A pair of members is compared in the methods that have both. The methods disagree on it if two put it in opposite orders, each by more than any stated margin, and it's otherwise too close to tell if one is within that margin. Signs are counted likewise. A percentage is null where the mean size is within the margin. Agreement between methods doesn't show that they're right.", "quantities": [{"quantity": "the barrier from the lowest earlier minimum on the surface to the saddle, in eV", "methods_and_checks": ["Plane-wave PAW DFT on slabs in the DFT code, with no zero-point terms. A learned potential proposed the structures, r²SCAN+rVV10 converged them, and any other method is a single point on those. This sort of step missed our check against measurements. Against 4 measured apparent activation energies, of silanes with silica's OH and of water with Al–CH₃, with zero-point terms added, r²SCAN+rVV10 was off by 0.27 eV on average (31% of their mean size), and too low in 2. On the same structures the error was 0.26 eV (30%) in HSE06-D3(BJ), 0.28 eV (33%) in rev-vdW-DF2, 0.48 eV (56%) in RPBE. Of 5 differences over 0.3 eV between those cases, r²SCAN+rVV10 had the right sign in 3, and was off by 0.45 eV (55%) on average. One reference was measured in supercritical CO₂, and one is our slope through two measured rates. No barrier of a metal precursor, or on a nitride, was checked. As a rough test of energies, one molecule's ligand exchanges in r²SCAN+rVV10 released this share of a whole cycle's measured heat, which includes the film's condensation: 72% for Al₂O₃. RPBE has no dispersion term, so can put a state that dispersion binds, as it does a large adsorbed molecule, far too high. The methods' agreement is therefore also counted without it."], "members": [{"member": "Cl", "r²SCAN+rVV10": 0.8, "HSE06-D3(BJ)": 0.77, "rev-vdW-DF2": 0.76, "RPBE": 1.18, "ωB97M-V": 0.8}, {"member": "H", "r²SCAN+rVV10": 1.29, "HSE06-D3(BJ)": 1.29, "rev-vdW-DF2": 1.27, "RPBE": 1.61, "ωB97M-V": 1.49}, {"member": "OEt", "note": "Its own record lists a doubt.", "r²SCAN+rVV10": 0.88, "HSE06-D3(BJ)": 0.94, "rev-vdW-DF2": 0.86, "RPBE": 1.66, "ωB97M-V": 0.89}], "agreement": {"margin": 0.03, "all methods but RPBE": {"on_each_member's_sign": {"agree": 3, "disagree": 0}, "on_each_pair's_order": {"agree": 3, "disagree": 0}}, "all methods": {"on_each_member's_sign": {"agree": 3, "disagree": 0}, "on_each_pair's_order": {"agree": 2, "disagree": 1}}, "HSE06-D3(BJ) against r²SCAN+rVV10": {"on_each_member's_sign": {"agree": 3, "disagree": 0}, "on_each_pair's_order": {"agree": 3, "disagree": 0}, "mean_difference": 0.01, "mean_absolute_difference_as_percent_of_the_mean_size": 3.0, "mean_absolute_difference_in_changes_between_members_as_percent_of_their_mean_size": 18.4}, "rev-vdW-DF2 against r²SCAN+rVV10": {"on_each_member's_sign": {"agree": 3, "disagree": 0}, "on_each_pair's_order": {"agree": 3, "disagree": 0}, "mean_difference": -0.0267, "mean_absolute_difference_as_percent_of_the_mean_size": 2.7, "mean_absolute_difference_in_changes_between_members_as_percent_of_their_mean_size": 4.1}, "ωB97M-V against r²SCAN+rVV10": {"on_each_member's_sign": {"agree": 3, "disagree": 0}, "on_each_pair's_order": {"agree": 3, "disagree": 0}, "mean_difference": 0.07, "mean_absolute_difference_as_percent_of_the_mean_size": 7.1, "mean_absolute_difference_in_changes_between_members_as_percent_of_their_mean_size": 40.8}, "RPBE against r²SCAN+rVV10": {"on_each_member's_sign": {"agree": 3, "disagree": 0}, "on_each_pair's_order": {"agree": 2, "disagree": 1}, "mean_difference": 0.493, "mean_absolute_difference_as_percent_of_the_mean_size": 49.8, "mean_absolute_difference_in_changes_between_members_as_percent_of_their_mean_size": 93.9}}}, {"quantity": "the largest rise on the whole way from the reactants to the products, any desorption included, in eV", "methods_and_checks": ["Plane-wave PAW DFT on slabs in the DFT code, with no zero-point terms. A learned potential proposed the structures, r²SCAN+rVV10 converged them, and any other method is a single point on those. This sort of step missed our check against measurements. Against 4 measured apparent activation energies, of silanes with silica's OH and of water with Al–CH₃, with zero-point terms added, r²SCAN+rVV10 was off by 0.27 eV on average (31% of their mean size), and too low in 2. On the same structures the error was 0.26 eV (30%) in HSE06-D3(BJ), 0.28 eV (33%) in rev-vdW-DF2, 0.48 eV (56%) in RPBE. Of 5 differences over 0.3 eV between those cases, r²SCAN+rVV10 had the right sign in 3, and was off by 0.45 eV (55%) on average. One reference was measured in supercritical CO₂, and one is our slope through two measured rates. No barrier of a metal precursor, or on a nitride, was checked. As a rough test of energies, one molecule's ligand exchanges in r²SCAN+rVV10 released this share of a whole cycle's measured heat, which includes the film's condensation: 72% for Al₂O₃. RPBE has no dispersion term, so can put a state that dispersion binds, as it does a large adsorbed molecule, far too high. The methods' agreement is therefore also counted without it."], "members": [{"member": "Cl", "r²SCAN+rVV10": 0.8, "HSE06-D3(BJ)": 0.77, "rev-vdW-DF2": 0.76, "RPBE": 1.4, "ωB97M-V": 0.8}, {"member": "H", "r²SCAN+rVV10": 1.29, "HSE06-D3(BJ)": 1.29, "rev-vdW-DF2": 1.27, "RPBE": 1.74, "ωB97M-V": 1.49}, {"member": "OEt", "note": "Its own record lists a doubt.", "r²SCAN+rVV10": 0.88, "HSE06-D3(BJ)": 0.94, "rev-vdW-DF2": 0.86, "RPBE": 2.02, "ωB97M-V": 0.89}], "agreement": {"margin": 0.03, "all methods but RPBE": {"on_each_member's_sign": {"agree": 3, "disagree": 0}, "on_each_pair's_order": {"agree": 3, "disagree": 0}}, "all methods": {"on_each_member's_sign": {"agree": 3, "disagree": 0}, "on_each_pair's_order": {"agree": 2, "disagree": 1}}, "HSE06-D3(BJ) against r²SCAN+rVV10": {"on_each_member's_sign": {"agree": 3, "disagree": 0}, "on_each_pair's_order": {"agree": 3, "disagree": 0}, "mean_difference": 0.01, "mean_absolute_difference_as_percent_of_the_mean_size": 3.0, "mean_absolute_difference_in_changes_between_members_as_percent_of_their_mean_size": 18.4}, "rev-vdW-DF2 against r²SCAN+rVV10": {"on_each_member's_sign": {"agree": 3, "disagree": 0}, "on_each_pair's_order": {"agree": 3, "disagree": 0}, "mean_difference": -0.0267, "mean_absolute_difference_as_percent_of_the_mean_size": 2.7, "mean_absolute_difference_in_changes_between_members_as_percent_of_their_mean_size": 4.1}, "ωB97M-V against r²SCAN+rVV10": {"on_each_member's_sign": {"agree": 3, "disagree": 0}, "on_each_pair's_order": {"agree": 3, "disagree": 0}, "mean_difference": 0.07, "mean_absolute_difference_as_percent_of_the_mean_size": 7.1, "mean_absolute_difference_in_changes_between_members_as_percent_of_their_mean_size": 40.8}, "RPBE against r²SCAN+rVV10": {"on_each_member's_sign": {"agree": 3, "disagree": 0}, "on_each_pair's_order": {"agree": 2, "disagree": 1}, "mean_difference": 0.73, "mean_absolute_difference_as_percent_of_the_mean_size": 73.7, "mean_absolute_difference_in_changes_between_members_as_percent_of_their_mean_size": 140.8}}}, {"quantity": "the saddle's energy from the gas, in eV", "methods_and_checks": ["Plane-wave PAW DFT on slabs in the DFT code, with no zero-point terms. A learned potential proposed the structures, r²SCAN+rVV10 converged them, and any other method is a single point on those. This sort of step missed our check against measurements. Against 4 measured apparent activation energies, of silanes with silica's OH and of water with Al–CH₃, with zero-point terms added, r²SCAN+rVV10 was off by 0.27 eV on average (31% of their mean size), and too low in 2. On the same structures the error was 0.26 eV (30%) in HSE06-D3(BJ), 0.28 eV (33%) in rev-vdW-DF2, 0.48 eV (56%) in RPBE. Of 5 differences over 0.3 eV between those cases, r²SCAN+rVV10 had the right sign in 3, and was off by 0.45 eV (55%) on average. One reference was measured in supercritical CO₂, and one is our slope through two measured rates. No barrier of a metal precursor, or on a nitride, was checked. As a rough test of energies, one molecule's ligand exchanges in r²SCAN+rVV10 released this share of a whole cycle's measured heat, which includes the film's condensation: 72% for Al₂O₃. RPBE has no dispersion term, so can put a state that dispersion binds, as it does a large adsorbed molecule, far too high. The methods' agreement is therefore also counted without it."], "members": [{"member": "Cl", "r²SCAN+rVV10": 0.36, "HSE06-D3(BJ)": 0.2, "rev-vdW-DF2": 0.36, "RPBE": 1.4, "ωB97M-V": 0.31}, {"member": "H", "r²SCAN+rVV10": 0.99, "HSE06-D3(BJ)": 0.92, "rev-vdW-DF2": 1.0, "RPBE": 1.74, "ωB97M-V": 1.16}, {"member": "OEt", "note": "Its own record lists a doubt.", "r²SCAN+rVV10": -0.19, "HSE06-D3(BJ)": -0.23, "rev-vdW-DF2": -0.09, "RPBE": 2.02, "ωB97M-V": -0.25}], "agreement": {"margin": 0.03, "all methods but RPBE": {"on_each_member's_sign": {"agree": 3, "disagree": 0}, "on_each_pair's_order": {"agree": 3, "disagree": 0}}, "all methods": {"on_each_member's_sign": {"agree": 2, "disagree": 1}, "on_each_pair's_order": {"agree": 1, "disagree": 2}}, "HSE06-D3(BJ) against r²SCAN+rVV10": {"on_each_member's_sign": {"agree": 3, "disagree": 0}, "on_each_pair's_order": {"agree": 3, "disagree": 0}, "mean_difference": -0.09, "mean_absolute_difference_as_percent_of_the_mean_size": 17.5, "mean_absolute_difference_in_changes_between_members_as_percent_of_their_mean_size": 10.2}, "rev-vdW-DF2 against r²SCAN+rVV10": {"on_each_member's_sign": {"agree": 3, "disagree": 0}, "on_each_pair's_order": {"agree": 3, "disagree": 0}, "mean_difference": 0.0367, "mean_absolute_difference_as_percent_of_the_mean_size": 7.1, "mean_absolute_difference_in_changes_between_members_as_percent_of_their_mean_size": 8.5}, "ωB97M-V against r²SCAN+rVV10": {"on_each_member's_sign": {"agree": 3, "disagree": 0}, "on_each_pair's_order": {"agree": 3, "disagree": 0}, "mean_difference": 0.02, "mean_absolute_difference_as_percent_of_the_mean_size": 18.2, "mean_absolute_difference_in_changes_between_members_as_percent_of_their_mean_size": 19.5}, "RPBE against r²SCAN+rVV10": {"on_each_member's_sign": {"agree": 2, "disagree": 1}, "on_each_pair's_order": {"agree": 1, "disagree": 2}, "mean_difference": 1.33, "mean_absolute_difference_as_percent_of_the_mean_size": 259.7, "mean_absolute_difference_in_changes_between_members_as_percent_of_their_mean_size": 123.7}}}, {"quantity": "the adsorption energy, in eV", "methods_and_checks": ["Plane-wave PAW DFT on slabs in the DFT code, with no zero-point terms. A learned potential proposed the structures, r²SCAN+rVV10 converged them, and any other method is a single point on those. This sort of step missed our check against measurements. Against 4 measured apparent activation energies, of silanes with silica's OH and of water with Al–CH₃, with zero-point terms added, r²SCAN+rVV10 was off by 0.27 eV on average (31% of their mean size), and too low in 2. On the same structures the error was 0.26 eV (30%) in HSE06-D3(BJ), 0.28 eV (33%) in rev-vdW-DF2, 0.48 eV (56%) in RPBE. Of 5 differences over 0.3 eV between those cases, r²SCAN+rVV10 had the right sign in 3, and was off by 0.45 eV (55%) on average. One reference was measured in supercritical CO₂, and one is our slope through two measured rates. No barrier of a metal precursor, or on a nitride, was checked. As a rough test of energies, one molecule's ligand exchanges in r²SCAN+rVV10 released this share of a whole cycle's measured heat, which includes the film's condensation: 72% for Al₂O₃. RPBE has no dispersion term, so can put a state that dispersion binds, as it does a large adsorbed molecule, far too high. The methods' agreement is therefore also counted without it."], "members": [{"member": "Cl", "r²SCAN+rVV10": -0.45, "HSE06-D3(BJ)": -0.57, "rev-vdW-DF2": -0.4, "RPBE": 0.21, "ωB97M-V": -0.49}, {"member": "H", "r²SCAN+rVV10": -0.3, "HSE06-D3(BJ)": -0.37, "rev-vdW-DF2": -0.27, "RPBE": 0.12, "ωB97M-V": -0.33}, {"member": "OEt", "note": "Its own record lists a doubt.", "r²SCAN+rVV10": -1.07, "HSE06-D3(BJ)": -1.17, "rev-vdW-DF2": -0.95, "RPBE": 0.36, "ωB97M-V": -1.14}], "agreement": {"margin": 0.03, "all methods but RPBE": {"on_each_member's_sign": {"agree": 3, "disagree": 0}, "on_each_pair's_order": {"agree": 3, "disagree": 0}}, "all methods": {"on_each_member's_sign": {"agree": 0, "disagree": 3}, "on_each_pair's_order": {"agree": 0, "disagree": 3}}, "HSE06-D3(BJ) against r²SCAN+rVV10": {"on_each_member's_sign": {"agree": 3, "disagree": 0}, "on_each_pair's_order": {"agree": 3, "disagree": 0}, "mean_difference": -0.0967, "mean_absolute_difference_as_percent_of_the_mean_size": 15.9, "mean_absolute_difference_in_changes_between_members_as_percent_of_their_mean_size": 6.5}, "rev-vdW-DF2 against r²SCAN+rVV10": {"on_each_member's_sign": {"agree": 3, "disagree": 0}, "on_each_pair's_order": {"agree": 3, "disagree": 0}, "mean_difference": 0.0667, "mean_absolute_difference_as_percent_of_the_mean_size": 11.0, "mean_absolute_difference_in_changes_between_members_as_percent_of_their_mean_size": 11.7}, "ωB97M-V against r²SCAN+rVV10": {"on_each_member's_sign": {"agree": 3, "disagree": 0}, "on_each_pair's_order": {"agree": 3, "disagree": 0}, "mean_difference": -0.0467, "mean_absolute_difference_as_percent_of_the_mean_size": 7.7, "mean_absolute_difference_in_changes_between_members_as_percent_of_their_mean_size": 5.2}, "RPBE against r²SCAN+rVV10": {"on_each_member's_sign": {"agree": 0, "disagree": 3}, "on_each_pair's_order": {"agree": 0, "disagree": 3}, "mean_difference": 0.837, "mean_absolute_difference_as_percent_of_the_mean_size": 137.9, "mean_absolute_difference_in_changes_between_members_as_percent_of_their_mean_size": 131.2}}}, {"quantity": "the reaction energy, in eV", "methods_and_checks": ["Plane-wave PAW DFT on slabs in the DFT code, with no zero-point terms. A learned potential proposed the structures, r²SCAN+rVV10 converged them, and any other method is a single point on those. This sort of step missed our check against measurements. Against 4 measured apparent activation energies, of silanes with silica's OH and of water with Al–CH₃, with zero-point terms added, r²SCAN+rVV10 was off by 0.27 eV on average (31% of their mean size), and too low in 2. On the same structures the error was 0.26 eV (30%) in HSE06-D3(BJ), 0.28 eV (33%) in rev-vdW-DF2, 0.48 eV (56%) in RPBE. Of 5 differences over 0.3 eV between those cases, r²SCAN+rVV10 had the right sign in 3, and was off by 0.45 eV (55%) on average. One reference was measured in supercritical CO₂, and one is our slope through two measured rates. No barrier of a metal precursor, or on a nitride, was checked. As a rough test of energies, one molecule's ligand exchanges in r²SCAN+rVV10 released this share of a whole cycle's measured heat, which includes the film's condensation: 72% for Al₂O₃. RPBE has no dispersion term, so can put a state that dispersion binds, as it does a large adsorbed molecule, far too high. The methods' agreement is therefore also counted without it."], "members": [{"member": "Cl", "r²SCAN+rVV10": -0.5, "HSE06-D3(BJ)": -0.67, "rev-vdW-DF2": -0.45, "RPBE": 0.33, "ωB97M-V": -0.59}, {"member": "H", "r²SCAN+rVV10": -1.0, "HSE06-D3(BJ)": -1.0, "rev-vdW-DF2": -0.94, "RPBE": -0.38, "ωB97M-V": -1.0}, {"member": "OEt", "note": "Its own record lists a doubt.", "r²SCAN+rVV10": -0.84, "HSE06-D3(BJ)": -1.02, "rev-vdW-DF2": -0.75, "RPBE": 0.4, "ωB97M-V": -0.93}], "agreement": {"margin": 0.03, "all methods but RPBE": {"on_each_member's_sign": {"agree": 3, "disagree": 0}, "on_each_pair's_order": {"agree": 2, "disagree": 0, "too_close_to_tell": 1}}, "all methods": {"on_each_member's_sign": {"agree": 1, "disagree": 2}, "on_each_pair's_order": {"agree": 1, "disagree": 1, "too_close_to_tell": 1}}, "HSE06-D3(BJ) against r²SCAN+rVV10": {"on_each_member's_sign": {"agree": 3, "disagree": 0}, "on_each_pair's_order": {"agree": 2, "disagree": 0, "too_close_to_tell": 1}, "mean_difference": -0.117, "mean_absolute_difference_as_percent_of_the_mean_size": 15.0, "mean_absolute_difference_in_changes_between_members_as_percent_of_their_mean_size": 36.0}, "rev-vdW-DF2 against r²SCAN+rVV10": {"on_each_member's_sign": {"agree": 3, "disagree": 0}, "on_each_pair's_order": {"agree": 3, "disagree": 0}, "mean_difference": 0.0667, "mean_absolute_difference_as_percent_of_the_mean_size": 8.5, "mean_absolute_difference_in_changes_between_members_as_percent_of_their_mean_size": 8.0}, "ωB97M-V against r²SCAN+rVV10": {"on_each_member's_sign": {"agree": 3, "disagree": 0}, "on_each_pair's_order": {"agree": 3, "disagree": 0}, "mean_difference": -0.06, "mean_absolute_difference_as_percent_of_the_mean_size": 7.7, "mean_absolute_difference_in_changes_between_members_as_percent_of_their_mean_size": 18.0}, "RPBE against r²SCAN+rVV10": {"on_each_member's_sign": {"agree": 1, "disagree": 2}, "on_each_pair's_order": {"agree": 2, "disagree": 1}, "mean_difference": 0.897, "mean_absolute_difference_as_percent_of_the_mean_size": 115.0, "mean_absolute_difference_in_changes_between_members_as_percent_of_their_mean_size": 124.0}}}]}